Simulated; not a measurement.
{"formula": "Mn3Ge", "space_group": "P6_3/mmc", "property": "dilute substitutional solute", "of": {"solute": "Al"}, "method": {"name": "r²SCAN supercell, relaxed in a fixed cell and corrected for its strain", "program": "dft", "known_error": "In pure non-magnetic metals, plain r²SCAN missed 22 measured heats of solution by 0.13 eV on average and up to 0.5, 32 changes of volume by 0.6 Å³ and up to 3.8, with transition metals' the worst, and 18 bindings with a vacancy by 0.07 eV and up to 0.2, and all three heats at saturation were 0.3 to 0.7 eV too high; no compound was checked; no magnet was checked in this functional."}, "notes": ["One atom of Al took the place of one of Ge or Mn in a ferrimagnetic supercell of 64 atoms that repeats every 10.3 Å, and the atoms were relaxed in the fixed cell. Each of three unlike sites was calculated.", "No site between the atoms was calculated. Each relaxation kept its starting symmetry, so a lower form with less would have been missed. Zero-point motion and the entropy of vibrations are left out.", "The remaining notes are on the crystal's structure and ground state.", "A real form can lie above another if it is made at high pressure or temperature. DFT can also misrank two forms, as r²SCAN puts rutile above anatase, and hcp Co above bcc.", "r²SCAN can give a metal moments that are too large, or that the real one lacks, and can choose the wrong order.", "r²SCAN's large moments on Mn made several metals' volumes over 5% too large in our tests."], "caution": "The crystal's structure or ground state is in some doubt; see the notes after the results.", "structure": {"cell": {"a": 5.35, "c": 4.41}, "sites": [["Mn", "6h", 0.8339, 0.6678, 0.25], ["Ge", "2c", "1/3", "2/3", 0.25]], "relaxed_in": "r²SCAN", "starting_structure": "a calculated one from the Materials Project"}, "values": {"replaces": "Ge", "heat_of_solution_from_its_element_eV": -0.68, "chemical_potential_of_the_replaced_atom_for_that_heat_from_its_element_eV": -0.48, "heat_of_solution_at_saturation_eV": -0.07, "change_of_volume_Å3_per_solute_atom": 0.5}, "ground_state": {"method": "r²SCAN", "program": "dft", "energy_above_hull_meV_per_atom": 36, "magnetic_order": "ferrimagnetic"}, "notes_on_the_results": {"notes": ["Its heat of solution on Ge is −0.68 eV, counted from fcc Al (space group Fm-3m), so dissolving it gives off heat. That is for the growth of the host that favours the solute most, with a chemical potential, counted from the element at 0 K, of −0.48 eV for Ge, in equilibrium with solid Mn₄Ge from our own calculations. It would be −0.01 eV on Mn and 0.11 eV on Mn, in the growth that favours each. At saturation the heat on Ge is −0.07 eV, with chemical potentials, counted from the elements at 0 K, of −0.61 eV for Al and −0.48 eV for Ge, in equilibrium with solid Mn₃Al from our own calculations. That heat depends on how stable solid Mn₃Al really is, for which only a predicted structure was used. With little or no cost even then, it may dissolve far beyond the dilute limit, or form a compound that isn't listed. The host lies 36 meV per atom above its competing phases, which set the chemical potentials. Its own atoms' are on average that much higher, and one element's may be several times that, which would shift the heats.", "Relaxing moves the nearest atoms: 12 Mn by under 0.01 Å on average. By the cell's stress and the host's bulk modulus, each atom of Al would swell the crystal by 0.5 Å³, or 4% of a mean atom's volume. The Al has next to no moment. It changes the crystal's net moment by +0.13 μB.", "The remaining notes are on the crystal's structure and ground state.", "Another structure of this formula, one from our own calculations in space group I4/mmm, lies 29 meV per atom below the crystal.", "A non-collinear magnetic order, of which none was calculated, is likely to be lower.", "In its magnetic order, a distortion strains the crystal by up to 0.6% and shifts atoms by up to 0.06 Å, which is averaged out in the structure that is given."]}, "run_times": {"this_property": ["Choice of a supercell: 2 s on 16 vCPUs (Intel Xeon).", "r²SCAN single point (8 atoms, 1,536 k-points, spin-polarised): 42 s on 4 vCPUs (Intel Xeon 6975P-C).", "r²SCAN single point, 4 runs (spin-polarised): from 21 s (8 atoms, 1,536 k-points) to 8.7 min (64 atoms, 192 k-points) on 16 vCPUs (AMD EPYC), summing to 16 min.", "r²SCAN single point (64 atoms, 192 k-points, spin-polarised): 6.0 min on 32 vCPUs (AMD EPYC).", "r²SCAN relaxation in a fixed cell, 6 runs (64 atoms, 3×3×3 k-mesh, spin-polarised): from 2.8 min to 4.0 min (both of those: 4 steps) on 16 vCPUs (AMD EPYC), summing to 20 min.", "Together these used 13 vCPU-hours.", "Its runs, timed or not, include those on the perfect crystal, but not any shared ones behind its elements' energies and its competing phases."]}}